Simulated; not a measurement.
{"formula": "Ba2MnRhO6", "space_group": "Fm-3m", "property": "magnetic ground state among collinear orders", "method": {"name": "r²SCAN+U (U = 1.7 eV on Mn)", "program": "dft", "known_error": "On oxides and halides with a U in our tests, it told rightly whether a magnet has a net moment or is an antiferromagnet in 158 of 184, missed measured ordered moments by 0.3 μB on average, and gave an order to 10 of 11 that really have none. Its competing phases and elements may have used any of our builds. Put on one zero, their energies agreed within 0.13 meV per atom in nine of ten, but about one magnetic run in fifty ended in another state."}, "notes": ["The moments are spins alone, and a site's is that within a sphere whose radius is about 0.4 of its atom's shortest bond. That holds only a third to three quarters of a 4d or 5d ion's spin.", "Moments that are too large can reverse the polarisation's sign, as they do in iron."], "caution": "Some of these results are doubtful; see the notes after them.", "values": {"magnetic_order": "ferromagnetic", "kind_of_order_is_decided_in_this_method": true, "net_moment_μB_per_formula_unit": 5.76, "magnetisation_T": 0.53, "site_moments_μB": {"Mn": 3.23, "Rh": 1.07, "O": 0.13}, "spin_polarisation_at_fermi_level_percent": -52, "list_of_orders": [{"order": "parallel spins", "energy_meV_per_magnetic_atom": 0}, {"order": "spins opposed in 1/4 of the Mn–Rh pairs at 3.99 Å", "energy_meV_per_magnetic_atom": 13.1}, {"order": "Mn opposed to Rh (spins opposed in all of the Mn–Rh pairs at 3.99 Å) (0.6 μB on Rh)", "energy_meV_per_magnetic_atom": 18.5}, {"order": "spins opposed in 1/6 of the Mn–Rh pairs at 3.99 Å", "energy_meV_per_magnetic_atom": 35}]}, "structure": {"cell": {"a": 7.988}, "sites": [["Ba", "8c", 0.25, 0.25, 0.25], ["Mn", "4a", 0, 0, 0], ["Rh", "4b", 0.5, 0.5, 0.5], ["O", "24e", 0.2492, 0, 0]], "relaxed_in": "r²SCAN+U (U = 1.7 eV on Mn)", "starting_structure": "a calculated one from the Alexandria database"}, "ground_state": {"method": "r²SCAN+U", "program": "dft", "energy_above_hull_meV_per_atom": 109}, "notes_on_the_results": {"notes": ["By their coarse meshes of k-points, the list's energies can be several meV off.", "The polarisation is averaged over about 0.1 eV, and is negative since it favours the minority spin.", "The pairs that O bridges at over 140° are Mn–O–Rh at 3.99 Å (180°).", "This is the lowest state found from 16 collinear starts. The list's distances and energies, per Mn or Rh atom, are from rougher runs with fewer k-points, on the structure relaxed from parallel spins. With the two compared states relaxed and with the full k-points, the best other state lies 4.5 meV per Mn or Rh atom higher. The list leaves out further states, from +36 up.", "The electrons with a U may settle in several states, and this is the lowest that a search found in this cell.", "The crystal comes out as a metal with its U, which suits insulators: a U favours moments, and an order of charges or orbitals that would open a gap can be missed.", "The ground state leaves out spin–orbit coupling, which is strong on Rh, and can change or remove the moments, and with them the order and any gap."]}}